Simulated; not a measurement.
{"formula": "Ge2P2S6", "space_group": "Pc", "property": "point defect", "of": {"defect": "As on S's site", "site": ["S", "2a", 0.2018, 0.0715, 0.3388]}, "method": {"name": "HSE06 supercell at one k-point, with the atoms held where r²SCAN+rVV10 left them after a search in PBEsol, and corrected for its size", "program": "VASP 6.6.1, with our DFT code for the band gap and the permittivities, and pydefect 0.10.1 for the correction", "known_error": "Only two deep acceptors' levels were checked, which were 0.06 and 0.13 eV deeper than measured; it binds localised holes less deeply than our study in r²SCAN, by up to 2 eV in the widest gaps."}, "notes": ["VASP then ran HSE06 on six of the defect's structures and on the perfect cell, with the atoms held. Those are the states that were stable in r²SCAN or might become so, and the hybrid hasn't tested any other charge. The valence-band top is the perfect cell's highest level, moved by r²SCAN's step from its k-point to the true top, and the gap of 2.9 eV is HSE06's by our DFT code.", "Only the nearest neighbours are listed, so longer bonds may be left out.", "The remaining notes are on the crystal's structure and ground state.", "The gap in r²SCAN+rVV10 is typically 20 to 30% too narrow, by our tests."], "caution": "Some of these results are doubtful; see the notes after them.", "structure": {"cell": {"a": 6.398, "b": 7.442, "c": 11.456, "beta": 123.29}, "sites": [["Ge", "2a", 0, 0.0947, 0], ["Ge", "2a", 0.4294, 0.3554, 0.4645], ["P", "2a", 0.8321, 0.1365, 0.2346], ["P", "2a", 0.8292, 0.3556, 0.3659], ["S", "2a", 0.0524, 0.4567, 0.8591], ["S", "2a", 0.2018, 0.0715, 0.3388], ["S", "2a", 0.4757, 0.4519, 0.276], ["S", "2a", 0.649, 0.0689, 0.7574], ["S", "2a", 0.6759, 0.2262, 0.0384], ["S", "2a", 0.9667, 0.2328, 0.5529]], "relaxed_in": "r²SCAN+rVV10", "starting_structure": "a guess, made by putting other elements into another crystal's structure, and relaxing or resizing it with learned potentials"}, "values": {"host_band_gap_eV": 2.89, "stable_charges": [2, 1, -1], "further_charges_may_be_stable": true, "transition_levels": [{"charges": "+2/+1", "above_valence_band_eV": 0.25, "below_conduction_band_eV": 2.64}, {"charges": "+1/-1", "above_valence_band_eV": 0.94, "below_conduction_band_eV": 1.95}]}, "ground_state": {"method": "r²SCAN+rVV10", "program": "our DFT code", "energy_above_hull_meV_per_atom": 19, "magnetic_order": "none"}, "notes_on_the_results": {"notes": ["Charges from +3 to −1 were calculated, in a supercell of 60 atoms whose images lie 9.8 Å apart. There, at one mean-value k-point, away from Γ, VASP relaxed 18 defect structures with PBEsol, and then, with r²SCAN+rVV10, the best at each charge that the defect held. A relaxation stops, often at its first step in the second functional, once it is predicted to gain under 4 meV more in the first or 8 meV in the second, and that gain is counted. One that runs out of steps may have up to 50 meV left. The size correction (after Kumagai and Oba) uses a static permittivity of 9 to 21 by axis. Of three sites it is on the one that is lowest at a charge of −1, by 0.20 and 0.36 eV in PBEsol. Its other charges were started only there, and on another site its levels may differ. Of the six sites that S has, only three were calculated.", "As the Fermi level rises through the gap, the defect's charge goes from +2 to +1, then −1. (+2/+1) lies 0.25 eV above the valence-band top and 2.64 eV below the conduction-band bottom. (+1/−1) lies 0.94 eV above the valence-band top and 1.95 eV below the conduction-band bottom. It takes more than one electron at once, but there the charge 0 lies 0.03 eV higher, so near that a negative U isn't shown.", "Counting from the valence-band top, the study from r²SCAN+rVV10's energies, in the same gap, has (+2/+1) at 0.28 eV; (+1/0) unsettled at 0.69 eV; (0/−1) at 1.01 eV. That study's energy at a charge of 0 isn't plain r²SCAN's, whose self-interaction tends to spread a carrier. The trapped hole's energy is taken from its orbital, as calculated in the same structure without that carrier.", "At a charge of −1, it has 1 P at 2.23 Å and 2 Ge at 2.61 to 2.64 Å, where S had 1 P at 2.04 Å and 1 Ge at 2.52 Å. At a charge of +1, it has 1 P at 2.33 Å, 1 S at 2.39 Å and 1 Ge at 2.60 Å, where S had 1 P at 2.04 Å and 1 Ge at 2.52 Å, and lies 0.8 Å off the site. At a charge of +2, with one unpaired electron and 55% of the atoms' spin on one As and one Ge, it has 1 S at 2.30 Å, 1 P at 2.42 Å and 1 Ge at 2.72 Å, where S had 1 P at 2.04 Å and 1 Ge at 2.52 Å, and lies 1.1 Å off the site, and one Ge atom has moved 1.3 Å off its site.", "With self-interaction taken out, the study in r²SCAN traps a hole 1.01 eV from the valence-band top, at a charge of 0. Methods can differ by half an eV or more on such a carrier, even on one structure.", "That near the valence-band top, and at so high a charge, (+2/+1) may not lie in the gap at all, given the error of the correction for the cell's size.", "In the study in r²SCAN, the last hole at a charge of +2 is bound hardly more deeply, if at all, than one that traps itself in the perfect crystal, which gains perhaps 0.23 eV with its self-interaction avoided. So it may belong or pass to the host, and that charge may not be stable. HSE06 often makes so wide a gap too narrow, by a few tenths of an eV or, in the widest, by over 2 eV, so levels may lie further from one edge or both than is given, and one just inside the true gap may be missed."]}, "run_times": {"this_property": ["Our DFT code, r²SCAN single point (20 atoms, 24 k-points): 17 s on 4 vCPUs (AMD EPYC).", "Our DFT code, r²SCAN single point (20 atoms, 90 k-points): 13 s on 16 vCPUs (AMD EPYC).", "Our DFT code, r²SCAN single point with band energies, 2 runs (20 atoms, 24 k-points): 14 s (bands at 33 k-points) and 28 s (bands at 75 k-points) on 16 vCPUs (AMD EPYC).", "Our DFT code, r²SCAN single point with band energies (20 atoms, 24 k-points, bands at 9 k-points): 22 s on 4 vCPUs (AMD EPYC).", "Our DFT code, HSE06 single point with band energies (20 atoms, 24 k-points, bands at 3 k-points): 5.4 min on 16 vCPUs (AMD EPYC).", "Our DFT code, r²SCAN single point with band energies (20 atoms, 54 k-points, bands at 4 k-points): 7 s on 16 vCPUs (AMD EPYC).", "Our DFT code, r²SCAN DFPT Γ-point phonons, permittivity and Born charges with their ground state (20 atoms, 36 k-points, further k-points of its own for the field's response): 91 s on 16 vCPUs (AMD EPYC).", "pydefect, finite-size charge corrections, 52 runs: 2 to 5 s each on 4 vCPUs, summing to 3.0 min.", "Its runs, timed or not, include those on the perfect crystal, and the semilocal search for the defect's structures."]}}